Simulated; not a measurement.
{"material": "amorphous SiO₂/largely crystalline HfO₂ with an oxide layer of 50% Nb and 50% Ta", "family": "dipole layers between amorphous silica and largely crystalline hafnia", "design": {"dopant": "Nb", "codopant": "Ta", "share": 50}, "added_cations_1e14_per_cm2": {"Nb": 3.63, "Ta": 3.63}, "method": "Learned potentials made this structure. NEP89 quenched the two films, and PET-MAD relaxed them, and then, with every mass set to 25 u, melted the middle of the stack at 5000 K, held it at 3200 K for 4.5 ps, cooled it to 1400 K in 9 ps and then to 100 K, and relaxed it. r²SCAN at 500 eV (PAW, Γ point, dipole correction) then relaxed it for up to 12 steps, towards 0.12 eV/Å. Atoms tagged 0 stayed where the potentials put them, and those tagged 2 moved as one body. The undoped stacks' and crystalline oxides' values were calculated beforehand in the DFT code, with the same PAW files. A threshold shift is the vacuum step of a blank, which is the same stack with a layer of HfO₂, less this stack's.", "check_against_measurements": "This method missed its check: for six elements, differences between mean shifts were 0.32 V off, where 0.25 was allowed and predicting no change gives 0.44. That supports a large change's direction, and not its size. The other quantities are unchecked. No measured shift was compared for Nb.", "limits": "There is no silicon channel, gate metal or fixed charge, and the layer was put at the interface by hand. The potentials have no explicit long-range electrostatics. PET-MAD's energies favour large dipoles more than r²SCAN's do, so it probably exaggerates differences between layers. The slab's free faces can set its gap. The melt's height is fixed by an assumed volume for each oxide, which the added thickness mostly repeats.", "note": "This is one small glass. Its step scatters from glass to glass by 0.6 to 1.2 V, depending on the layer, so only the mean of many is a prediction. A state's shares are as the DFT code divides it among the atoms, and another division would give other shares.", "zero_of_the_shifts": "The blank only adds HfO₂ to HfO₂, which should shift nothing, yet its vacuum step lies 0.26 ± 0.05 V from that of the stack with no layer, for an unknown cause. So the zero of these shifts is unsure by about that much, and those from the blank were mostly more negative than the measured ones. This layer's mean shift is negative from the blank and positive from the stack with no layer, so the calculation doesn't show which way it moves a threshold.", "threshold_shift_of_all_cells_V": {"mean": -0.201, "standard_error": 0.067, "cells": 128, "mean_from_the_stack_with_no_layer": 0.063}, "r2SCAN": {"vacuum_step_hafnia_less_silica_eV": -2.005, "slab_gap_eV": 3.375, "highest_filled_state_shares": {"Si": 0.01, "O": 0.95, "Hf": 0.04, "Ta": 0.0, "Nb": 0.0}, "lowest_empty_state_shares": {"Si": 0.0, "O": 0.31, "Hf": 0.05, "Ta": 0.02, "Nb": 0.62}, "threshold_shift_V": 0.6, "largest_force_left_eV_per_angstrom": 0.781, "dopants": {"Nb": {"effective_coordination_number": 5.31, "oxygen_bond_angstrom": 1.95, "share_of_its_oxygens_on_Si": 0.0, "share_of_its_oxygens_on_Hf": 0.75}, "Ta": {"effective_coordination_number": 5.13, "oxygen_bond_angstrom": 1.942, "share_of_its_oxygens_on_Si": 0.24, "share_of_its_oxygens_on_Hf": 0.62}}, "Si_O_Si_bridges": 43, "oxygens_on_one_Si": 10, "O_O_bonds": 0}, "structure_from_the_learned_potentials": {"cell_angstrom": [10.5, 10.5, 30.0], "elements": "Si O Si O O Si Si O Si O O O O Si O Si O O O O Si O Si O O Si Si Si O O O O Si O O Si O O O Si O O O Si O Si O O O O O O O Si Si O O O O O O O Si Si Si O Si O O Si O O O Hf O O O Hf Hf O Hf O O O O O O O O O O Hf O O O Hf O O O Hf O O O O O Hf O O O Hf O Hf O Hf Hf O Hf O O O O O Hf Hf O Hf Hf O O O Hf O Hf Hf O O Hf O O O Hf O Hf Hf O Ta O O O Nb Ta O O O O O Nb O O Nb Nb O O O O O O Ta Ta O O O", "tags": "0000110001101111111110100001111010101101010011010100110011100000000011001221112122121221222111111121221122212212212212111222111122122112212221111111111111111111111111111111", "positions_angstrom": [[4.75, 7.036, 8.817], [2.42, 5.132, 6.071], [0.911, 1.338, 6.336], [9.968, 1.146, 5.567], [7.961, 9.244, 10.828], [7.482, 5.806, 9.486], [4.015, 5.354, 6.449], [6.361, 6.863, 9.027], [9.177, 10.267, 6.0], [10.324, 8.388, 10.019], [5.924, 0.049, 11.88], [8.077, 5.046, 8.169], [0.125, 4.059, 10.274], [4.442, 0.354, 11.292], [6.907, 4.772, 10.607], [7.091, 3.36, 16.964], [2.623, 4.794, 10.561], [0.484, 7.861, 15.194], [4.578, 0.774, 9.715], [2.28, 8.44, 9.677], [1.403, 4.702, 9.506], [4.184, 5.686, 8.057], [3.135, 8.091, 11.006], [8.884, 2.545, 8.282], [4.571, 6.675, 5.66], [6.017, 2.934, 6.424], [1.333, 4.062, 6.664], [7.37, 0.212, 11.155], [2.511, 7.006, 12.065], [8.874, 4.126, 12.272], [3.534, 9.546, 11.607], [9.097, 10.41, 7.64], [9.961, 0.957, 11.769], [2.568, 8.235, 5.68], [3.869, 1.658, 12.12], [8.727, 3.839, 7.308], [5.708, 6.765, 15.978], [7.134, 1.077, 9.797], [7.56, 3.459, 6.219], [2.502, 5.347, 12.094], [10.188, 4.301, 6.671], [8.356, 1.146, 12.017], [1.618, 2.688, 5.83], [0.97, 7.788, 9.032], [0.992, 6.188, 9.067], [9.056, 8.039, 10.966], [4.386, 8.223, 7.756], [9.326, 7.828, 12.554], [6.209, 0.022, 7.676], [9.999, 0.808, 10.109], [0.701, 8.116, 7.498], [10.209, 9.089, 5.479], [0.247, 2.313, 12.218], [10.414, 3.866, 11.882], [6.171, 10.5, 6.046], [0.667, 1.459, 7.936], [8.575, 6.643, 10.314], [1.042, 4.121, 16.35], [4.379, 7.302, 10.354], [5.818, 1.536, 5.584], [7.659, 10.104, 5.47], [1.819, 3.884, 8.186], [4.148, 8.184, 6.134], [5.887, 1.155, 8.785], [1.2, 8.951, 6.194], [4.926, 4.071, 6.031], [9.696, 1.158, 8.526], [5.078, 9.391, 5.544], [6.215, 3.401, 12.646], [7.298, 4.533, 12.167], [1.77, 10.483, 6.206], [5.759, 2.565, 7.994], [1.456, 7.969, 20.887], [4.327, 2.491, 24.106], [0.326, 9.495, 22.518], [4.131, 7.803, 20.46], [6.434, 4.23, 15.784], [8.188, 9.568, 20.361], [6.992, 7.741, 23.003], [3.965, 3.505, 20.281], [4.329, 5.99, 24.105], [3.183, 0.742, 24.528], [6.849, 0.732, 20.903], [5.626, 7.739, 24.475], [8.407, 4.283, 17.322], [0.328, 5.993, 22.517], [5.577, 9.494, 22.519], [10.224, 10.036, 16.145], [0.374, 4.241, 24.472], [8.102, 2.491, 22.714], [8.105, 5.991, 22.712], [10.236, 3.886, 18.028], [6.215, 2.888, 18.262], [2.154, 0.569, 15.926], [7.484, 3.779, 20.83], [7.675, 6.16, 19.944], [10.425, 10.266, 12.769], [6.943, 7.894, 20.925], [8.433, 4.241, 24.525], [5.153, 9.459, 20.328], [5.574, 2.492, 22.519], [3.185, 7.742, 24.527], [2.826, 8.521, 16.492], [6.68, 9.52, 19.021], [0.323, 2.49, 22.515], [9.578, 2.49, 24.102], [3.182, 4.242, 24.53], [9.58, 5.234, 19.756], [5.624, 4.24, 24.475], [9.581, 9.49, 24.106], [0.923, 8.298, 18.499], [9.578, 5.99, 24.103], [0.376, 0.742, 24.474], [7.536, 5.857, 15.136], [1.742, 4.241, 23.002], [2.855, 9.492, 22.715], [2.64, 2.013, 19.662], [5.577, 5.991, 22.518], [7.991, 7.8, 15.524], [2.608, 6.108, 15.539], [8.924, 2.278, 18.871], [8.435, 0.743, 24.53], [4.329, 9.491, 24.104], [6.992, 0.741, 23.004], [0.282, 6.016, 17.698], [9.406, 2.536, 20.769], [9.568, 8.995, 14.129], [4.393, 0.862, 19.953], [2.852, 2.492, 22.717], [2.856, 5.99, 22.715], [5.808, 2.6, 20.172], [5.625, 0.743, 24.477], [1.741, 0.74, 23.0], [3.98, 5.85, 20.136], [5.872, 5.446, 19.746], [8.104, 9.492, 22.722], [1.743, 7.741, 23.001], [1.804, 0.694, 20.959], [8.434, 7.738, 24.529], [0.376, 7.742, 24.474], [6.991, 4.241, 23.001], [9.442, 7.857, 20.348], [9.131, 0.824, 17.395], [0.67, 9.728, 20.168], [1.732, 0.185, 18.56], [4.524, 2.903, 13.359], [7.109, 5.734, 13.243], [3.722, 4.629, 12.87], [3.652, 5.904, 18.154], [1.429, 9.62, 16.96], [0.493, 6.723, 19.659], [3.003, 2.573, 17.749], [9.579, 5.511, 15.031], [7.936, 10.207, 14.128], [1.019, 4.84, 12.635], [1.88, 5.545, 20.091], [6.69, 8.362, 17.099], [7.602, 10.078, 16.833], [3.137, 2.94, 14.758], [0.663, 6.098, 15.807], [2.07, 2.45, 16.197], [4.939, 8.24, 17.869], [0.167, 2.063, 16.999], [9.532, 0.587, 21.007], [9.475, 9.999, 18.852], [0.726, 2.986, 19.752], [5.449, 1.669, 14.51], [6.655, 0.389, 15.237], [3.948, 6.951, 16.677], [7.642, 1.928, 16.295], [5.564, 9.492, 15.607], [7.601, 7.075, 18.188]]}, "structure_after_r2SCAN": {"cell_angstrom": [10.5, 10.5, 30.0], "elements": "Si O Si O O Si Si O Si O O O O Si O Si O O O O Si O Si O O Si Si Si O O O O Si O O Si O O O Si O O O Si O Si O O O O O O O Si Si O O O O O O O Si Si Si O Si O O Si O O O Hf O O O Hf Hf O Hf O O O O O O O O O O Hf O O O Hf O O O Hf O O O O O Hf O O O Hf O Hf O Hf Hf O Hf O O O O O Hf Hf O Hf Hf O O O Hf O Hf Hf O O Hf O O O Hf O Hf Hf O Ta O O O Nb Ta O O O O O Nb O O Nb Nb O O O O O O Ta Ta O O O", "tags": "0000110001101111111110100001111010101101010011010100110011100000000011001221112122121221222111111121221122212212212212111222111122122112212221111111111111111111111111111111", "positions_angstrom": [[4.75, 7.036, 8.817], [2.42, 5.132, 6.071], [0.911, 1.338, 6.336], [9.968, 1.146, 5.567], [7.946, 9.233, 10.864], [7.46, 5.786, 9.441], [4.015, 5.354, 6.449], [6.361, 6.863, 9.027], [9.177, 10.267, 6.0], [10.267, 8.42, 9.909], [5.89, 0.117, 11.924], [8.077, 5.046, 8.169], [0.214, 4.024, 10.275], [4.407, 0.476, 11.287], [6.872, 4.679, 10.464], [6.593, 3.1, 16.196], [2.666, 4.838, 10.575], [0.379, 7.827, 15.065], [4.576, 0.764, 9.691], [2.24, 8.495, 9.703], [1.462, 4.714, 9.508], [4.184, 5.686, 8.057], [3.133, 8.176, 11.008], [8.884, 2.545, 8.282], [4.571, 6.675, 5.66], [6.017, 2.934, 6.424], [1.333, 4.062, 6.664], [7.362, 0.213, 11.185], [2.522, 7.068, 12.059], [8.889, 4.079, 12.129], [3.524, 9.637, 11.614], [9.097, 10.41, 7.64], [9.942, 0.974, 11.741], [2.568, 8.235, 5.68], [3.919, 1.851, 12.005], [8.727, 3.839, 7.308], [5.545, 6.535, 15.75], [7.12, 1.04, 9.808], [7.56, 3.459, 6.219], [2.541, 5.412, 12.095], [10.188, 4.301, 6.671], [8.346, 1.23, 11.976], [1.618, 2.688, 5.83], [0.97, 7.788, 9.032], [1.021, 6.195, 9.09], [9.04, 8.008, 10.86], [4.386, 8.223, 7.756], [9.438, 7.623, 12.38], [6.209, 0.022, 7.676], [10.0, 0.829, 10.1], [0.701, 8.116, 7.498], [10.209, 9.089, 5.479], [0.271, 2.294, 12.263], [10.459, 3.844, 11.863], [6.171, 10.5, 6.046], [0.667, 1.459, 7.936], [8.56, 6.614, 10.236], [0.929, 4.107, 15.98], [4.368, 7.386, 10.338], [5.818, 1.536, 5.584], [7.659, 10.104, 5.47], [1.819, 3.884, 8.186], [4.148, 8.184, 6.134], [5.887, 1.155, 8.785], [1.2, 8.951, 6.194], [4.926, 4.071, 6.031], [9.696, 1.158, 8.526], [5.078, 9.391, 5.544], [6.3, 3.172, 12.429], [7.301, 4.386, 11.988], [1.77, 10.483, 6.206], [5.759, 2.565, 7.994], [1.165, 7.859, 20.22], [4.002, 2.419, 23.408], [0.002, 9.423, 21.82], [3.741, 7.595, 19.97], [5.752, 3.87, 15.019], [7.903, 9.498, 19.736], [6.668, 7.669, 22.305], [3.621, 3.35, 19.61], [4.005, 5.918, 23.407], [2.859, 0.67, 23.83], [6.644, 0.758, 20.206], [5.301, 7.668, 23.778], [7.86, 4.18, 16.44], [0.004, 5.921, 21.82], [5.252, 9.422, 21.821], [9.888, 10.0, 15.62], [0.049, 4.169, 23.774], [7.778, 2.419, 22.016], [7.78, 5.92, 22.014], [9.846, 3.814, 17.376], [5.834, 2.69, 17.568], [1.748, 0.405, 15.249], [7.07, 3.77, 20.169], [7.234, 5.948, 19.417], [10.316, 10.21, 12.673], [6.573, 7.813, 20.224], [8.108, 4.17, 23.828], [4.79, 9.139, 19.471], [5.25, 2.421, 21.821], [2.86, 7.67, 23.829], [2.744, 8.552, 15.979], [6.49, 9.478, 18.352], [-0.001, 2.418, 21.817], [9.254, 2.418, 23.404], [2.858, 4.17, 23.832], [9.177, 5.082, 19.143], [5.3, 4.168, 23.777], [9.257, 9.418, 23.408], [0.615, 8.152, 17.879], [9.253, 5.918, 23.405], [0.052, 0.67, 23.777], [7.329, 5.707, 14.947], [1.417, 4.17, 22.304], [2.53, 9.42, 22.018], [2.326, 1.845, 18.989], [5.253, 5.919, 21.82], [7.811, 7.647, 15.185], [2.504, 6.108, 14.972], [8.519, 2.27, 18.177], [8.111, 0.671, 23.832], [4.004, 9.42, 23.406], [6.667, 0.67, 22.306], [-0.121, 5.908, 17.153], [9.063, 2.442, 20.079], [9.389, 8.872, 13.874], [4.098, 0.679, 19.277], [2.528, 2.42, 22.019], [2.531, 5.918, 22.018], [5.454, 2.404, 19.497], [5.3, 0.671, 23.779], [1.417, 0.669, 22.302], [3.574, 5.672, 19.547], [5.448, 5.366, 18.996], [7.779, 9.42, 22.024], [1.419, 7.67, 22.303], [1.477, 0.582, 20.291], [8.11, 7.667, 23.831], [0.051, 7.671, 23.776], [6.666, 4.17, 22.303], [9.177, 7.835, 19.765], [8.8, 0.782, 16.748], [0.348, 9.599, 19.493], [1.356, 0.059, 17.902], [4.615, 3.044, 13.356], [7.024, 5.568, 13.053], [3.82, 4.761, 12.841], [3.146, 5.935, 17.615], [1.142, 9.405, 16.321], [0.125, 6.59, 19.072], [2.73, 2.29, 17.102], [9.4, 5.478, 14.625], [7.633, 9.847, 13.54], [1.038, 4.866, 12.65], [1.459, 5.348, 19.555], [6.486, 8.261, 16.672], [7.294, 9.98, 16.195], [2.881, 2.93, 14.352], [0.541, 5.918, 15.299], [1.732, 2.259, 15.587], [4.687, 8.171, 17.566], [-0.286, 2.102, 16.202], [9.261, 0.528, 20.327], [9.147, 9.932, 18.205], [0.362, 2.85, 18.987], [5.02, 1.395, 14.327], [6.298, 0.052, 14.602], [3.719, 6.92, 16.186], [7.308, 1.748, 15.562], [5.317, 9.079, 15.086], [7.374, 6.93, 17.694]]}, "run_times": ["melt and quench of 2 cells with the learned potential PET-MAD, 64 runs (172 atoms): 2,566 to 5,999 s each on 4 vCPUs (AMD EPYC, Intel Xeon).", "r²SCAN relaxation, 128 runs (172 atoms): 135 to 1,030 s each on 16 vCPUs (AMD EPYC, Intel Xeon).", "HSE06 single point, 4 runs (172 atoms): 442 to 1,088 s each on 16 vCPUs (AMD EPYC, Intel Xeon)."]}